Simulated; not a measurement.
{"formula": "Na2USe3", "space_group": "C2/m", "property": "band gap", "method": {"name": "HSE06, without phonons or spin–orbit coupling", "program": "dft", "known_error": "We have no test on such magnets, and in our tests on four magnetic dioxides of actinides HSE06 missed the measured gap by 0.3 eV on average."}, "notes": ["Whether the gap is direct is judged in the zone of the magnetic cell, which is twice as large as the crystal's primitive cell and folds its bands.", "HSE06 with spin–orbit coupling isn't set up here for magnets.", "Spin–orbit coupling, which is left out, splits a partly filled f shell, and may change this gap markedly.", "The remaining notes are on the crystal's structure and ground state.", "A partly filled 5f shell has several states in r²SCAN, and a calculation can end in one that is up to 0.1 eV per atom above the lowest, with another gap and another ranking of the magnetic orders.", "The ground state's moments on uranium are the spins alone, without the orbital moments that spin–orbit coupling brings. The real moments on uranium, and their order, may be quite different, or they may vanish.", "r²SCAN puts the filled 5f levels of uranium too high and the empty ones too low, which can close a gap.", "The ground state's band edges weren't searched for again with spin–orbit coupling, so its gap with that may be too wide. The ground state's two gaps alone don't show whether spin–orbit coupling has inverted the bands.", "r²SCAN+rVV10 can give a metal moments that are too large, or that the real one lacks, and can choose the wrong order."], "caution": "Some of these results are doubtful; see the notes after them.", "structure": {"cell": {"a": 7.229, "b": 12.519, "c": 7.231, "beta": 109.56}, "sites": [["Na", "2a", 0, 0, 0], ["Na", "2d", 0, 0.5, 0.5], ["Na", "4g", 0, 0.3399, 0], ["U", "4h", 0, 0.1674, 0.5], ["Se", "4i", 0.2266, 0, 0.7346], ["Se", "8j", 0.2452, 0.1761, 0.2658]], "relaxed_in": "r²SCAN+rVV10", "starting_structure": "a calculated one, made by putting other elements into a structure from the Materials Project or the Crystallography Open Database and relaxing it with the learned potential PET-OMat"}, "values": {"band_gap_eV": 2.2, "gap_type": "direct", "least_direct_gap_eV": 2.2, "band_gap_with_spin_orbit_eV": null}, "ground_state": {"method": "r²SCAN+rVV10", "program": "dft", "energy_above_hull_meV_per_atom": 0, "band_gap_eV": 0.0, "band_gap_with_spin_orbit_eV": 0.14, "magnetic_order": "antiferromagnetic", "kind_of_order_is_decided_in_this_method": false}, "notes_on_the_results": {"notes": ["HSE06's state is the lower of two that were found with the d or f orbitals filled differently, by 50 meV per atom.", "The structure was relaxed as a metal's, since r²SCAN+rVV10 leaves it no gap.", "The remaining notes are on the crystal's structure and ground state.", "The magnetic order is undecided, since the lowest states are too close to rank with confidence.", "The ground state's bands, in r²SCAN+rVV10, touch or overlap only slightly, and that functional can close a real gap."]}, "run_times": {"this_property": ["HSE06 single point with band energies, 2 runs (24 atoms, 30 k-points, bands at 7 k-points, spin-polarised): 13 to 56 min each on 32 vCPUs (AMD EPYC).", "PBEsol+U single point, 2 runs (24 atoms, 4 k-points, spin-polarised): 19 s to 6.3 min each on 4 vCPUs (Intel Xeon).", "PBEsol+U search for the lowest filling of the orbitals (24 atoms, 4 k-points, spin-polarised, light settings): 5.2 min on 4 vCPUs (Intel Xeon 6975P-C).", "Together these used 38 vCPU-hours."]}}